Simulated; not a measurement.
{"formula": "BaSe", "space_group": "Fm-3m", "property": "point defect", "of": {"defect": "La on Ba's site"}, "method": {"name": "r²SCAN+rVV10 supercell at one k-point, searched from several starting structures in PBEsol, corrected for its size, and set against HSE06's band edges", "program": "VASP 6.6.1, with our DFT code for the band edges and the permittivity, and pydefect 0.10.1 for the correction", "known_error": "Twenty donors' levels were 0.15 eV from measured ones on average, but the seven deeper than 0.1 eV were 0.4 off and the worst 1.4; formation energies were 0.5 eV off for Schottky and Frenkel pairs, nearly all in halides, and a like calculation of neutral oxygen vacancies was 0.8 eV off."}, "notes": ["Charges from +1 to −1 were calculated, in a supercell of 54 atoms whose images lie 14.0 Å apart. There, at one mean-value k-point, away from Γ, VASP relaxed nine defect structures with PBEsol, and then, with r²SCAN+rVV10, the best at each charge that the defect held. A relaxation stops, often at its first step in the second functional, once it is predicted to gain under 4 meV more in the first or 8 meV in the second, and that gain is counted. One that runs out of steps may have up to 50 meV left. The size correction (after Kumagai and Oba) uses a static permittivity of 11.9.", "The remaining notes are on the crystal's structure and ground state.", "The gap in r²SCAN+rVV10 is typically 20 to 30% too narrow, by our tests."], "caution": "Some of these results are doubtful; see the notes after them.", "values": {"host_band_gap_eV": 2.81, "stable_charges": [1, 0], "transition_levels": [{"charges": "+1/0", "above_valence_band_eV": 2.77, "below_conduction_band_eV": 0.04, "kind": "shallow donor"}], "formation_energy_with_fermi_level_at_valence_band_top_eV": {"+1": -2.4, "0": 0.37}, "formation_energy_with_fermi_level_in_mid_gap_eV": -1.0, "growth_for_these_energies": {"favours_the_defect": "most", "chemical_potentials_from_elements_at_0_K_eV": {"La": 0.0, "Ba": -0.24}, "in_equilibrium_with": ["solid LaSe from the Materials Project"]}}, "structure": {"cell": {"a": 6.609}, "sites": [["Ba", "4a", 0, 0, 0], ["Se", "4b", 0.5, 0.5, 0.5]], "relaxed_in": "r²SCAN+rVV10", "starting_structure": "a measured one from the Crystallography Open Database"}, "ground_state": {"method": "r²SCAN+rVV10", "program": "our DFT code", "energy_above_hull_meV_per_atom": 0, "magnetic_order": "none"}, "notes_on_the_results": {"notes": ["Aligned by the mean electrostatic potential, HSE06's valence-band top lies 0.32 eV below r²SCAN+rVV10's, and its conduction-band bottom 0.26 eV above r²SCAN+rVV10's, whose gap is 2.23 eV with the supercell's settings. Unless it is said below, a deep level stays put while those edges move, so its depth changes by that edge's shift.", "The level (+1/0) is shallow: no deeper state of its electron was found by a search that began in PBEsol, and a hydrogen-like model with a calculated band mass of 0.4 free-electron masses binds it by roughly 0.038 eV.", "At a charge of +1, it has 6 Se at 3.08 Å, where Ba had 6 Se at 3.30 Å.", "Where La has a partly filled d or f shell, its levels are less sure, since r²SCAN misplaces such a shell. At a charge of −1 the extra electrons spread widely from each of the search's usual starting structures that settled in PBEsol, whose conduction band lies too low. So three distorted starting structures were relaxed again at a k-point where that band lies 0.25 eV higher. None gave a settled structure with those electrons localised in the gap. A DX centre isn't ruled out.", "With the Fermi level less than 2.40 eV above the valence-band top its energy is below zero, so it would form until it had pushed the Fermi level back.", "Only the nearest neighbours are listed, so longer bonds may be left out. HSE06 often makes so wide a gap too narrow, by a few tenths of an eV or, in the widest, by over 2 eV, so levels may lie further from one edge or both than is given, and one just inside the true gap may be missed. The edges' error also passes into the formation energies of charged states, and of those with a shallow or localised carrier."]}, "run_times": {"this_property": ["Our DFT code, r²SCAN single point, 2 runs (2 atoms): 5 s (5×5×5 k-mesh) and 5 s (8×8×8 k-mesh) on 4 vCPUs (AMD EPYC).", "Our DFT code, r²SCAN single point with band energies, 4 runs (2 atoms): from 4 s (5×5×5 k-mesh, bands at 11 k-points) to 6 s (5×5×5 k-mesh, bands at 47 k-points) on 4 vCPUs (AMD EPYC), summing to 20 s.", "Our DFT code, HSE06 single point with band energies (2 atoms, 5×5×5 k-mesh, bands at 2 k-points): 10 s on 16 vCPUs (AMD EPYC).", "Our DFT code, r²SCAN DFPT Γ-point phonons, permittivity and Born charges with their ground state (2 atoms, 6×6×6 k-mesh, further k-points of its own for the field's response): 13 s on 4 vCPUs (AMD EPYC).", "pydefect, finite-size charge corrections, 9 runs: 2 to 3 s each on 4 vCPUs (AMD EPYC), summing to 20 s.", "Its runs, timed or not, include those on the perfect crystal, and any on an element, but not those behind its hull of competing phases."]}}